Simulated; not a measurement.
{"formula": "Co3Si", "space_group": "Pmmn", "property": "magnetic ground state among collinear orders", "method": {"name": "r²SCAN", "program": "dft", "known_error": "On metals of V to Ni other than oxides and halides in our tests, it told rightly whether a magnet has a net moment or is an antiferromagnet in 82 of 96, made strong magnets' net moments 14% too large on average, and gave moments to 13 of 22 that have no magnetic order. Its competing phases and elements may have used any of our builds. Put on one zero, their energies agreed within 0.13 meV per atom in nine of ten, but about one magnetic run in fifty ended in another state."}, "notes": ["The moments are spins alone, and a site's is that within a sphere whose radius is about 0.4 of its atom's shortest bond.", "A label such as Co1 counts that element's sites, in the structure's order.", "Moments that are too large can reverse the polarisation's sign, as they do in iron.", "r²SCAN puts the magnetic metals Cr, Fe and Co too low in energy beside many of their compounds, so one that has been made can seem unstable, most of all where that element is among its competing phases.", "In our tests r²SCAN made most magnetic metals' net moments too large, a few by over half. A weak moment can be several times too large, and even a large one may not be real."], "caution": "Some of these results are doubtful; see the notes after them.", "structure": {"origin_choice": 2, "cell": {"a": 4.011, "b": 4.878, "c": 4.319}, "sites": [["Co", "2a", 0.25, 0.25, 0.1513], ["Co", "4e", 0.25, 0.0022, 0.6569], ["Si", "2b", 0.25, 0.75, 0.1627]], "relaxed_in": "r²SCAN", "starting_structure": "a calculated one from the Alexandria database"}, "values": {"magnetic_order": "ferromagnetic", "kind_of_order_is_decided_in_this_method": true, "net_moment_μB_per_formula_unit": 4.02, "magnetisation_T": 1.11, "site_moments_μB": {"Co1": 1.31, "Co2": 1.52, "Si": -0.07}, "spin_polarisation_at_fermi_level_percent": -67, "list_of_orders": [{"order": "parallel spins", "energy_meV_per_magnetic_atom": 0}, {"order": "spins opposed in none of the Co2–Co2 pairs at 2.42 Å, all of the Co1–Co2 pairs at 2.45 Å and none of the Co2–Co2 pairs at 2.46 Å", "energy_meV_per_magnetic_atom": 61}, {"order": "spins opposed in 1/3 of the Co2–Co2 pairs at 2.42 Å, none of the Co1–Co2 pairs at 2.45 Å and none of the Co2–Co2 pairs at 2.46 Å", "energy_meV_per_magnetic_atom": 75}]}, "ground_state": {"method": "r²SCAN", "program": "dft", "energy_above_hull_meV_per_atom": 81}, "notes_on_the_results": {"notes": ["By their coarse meshes of k-points, the list's energies can be several meV off.", "The polarisation is averaged over about 0.1 eV, and is negative since it favours the minority spin.", "Another structure of this formula, one built by analogy with a form of Fe₃Si, in space group Fm-3m, lies 81 meV per atom below the crystal.", "This is the lowest state found from 19 collinear starts. The list's distances and energies, per Co, are from rougher runs with fewer k-points, on the structure relaxed from parallel spins. With the two compared states relaxed and with the full k-points, the best other state of this shape lies 51 meV per Co higher. One opposed order ends in a cell of another shape, which differs from this one by a strain of up to 8%, and lies 40 meV per Co above this state. That isn't a coupling of the spins. The list leaves out further states, from +101 up."]}}